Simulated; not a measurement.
{"formula": "AlF3", "space_group": "R-3c", "property": "a dopant's or impurity's charge states, levels and formation energy", "of": {"defect": "Sc on Al's site"}, "series": ["Guests on Al's site in AlF3 (R-3c)", "Sc on Al's site in different crystals"], "results": {"r²SCAN": {"method": {"name": "r²SCAN supercell at one k-point, searched from several starting structures in PBEsol, corrected for its size, and set against HSE06's band edges, with the energies of the states that are stable or nearly so from a larger supercell of 152 atoms", "program": "VASP 6.6.1 for the supercells and the alignment of the band edges, and our DFT code for the host's permittivities, gap in HSE06 and competing phases, with our own scripts for the search, the relaxations and the size correction", "known_error": "As it's run here, against 16 measured levels of s and p elements on a site (12 in Si or Ge), this method was 0.09 eV off on average, or 7% of the gap (34% at worst), where guessing mid-gap is 31% off. That passed our mark. It gave no value for 2 more. The tests of the method as it's run here weren't blind: the calculation, and our rules for which values count, were refined after results on those cases had been seen, though nothing was fitted to them. Formation energies were checked only for 8 interstitial 3d metals in Si, and were 0.43 eV (16%) from measured ones on average, and mostly too low.", "formation_energies": "They are VASP's, all lowered by 0.21 eV, which is our DFT code's difference from it on single points at a charge of 0, each with its own elements. That is because VASP's PAW files here are lighter."}, "values": {"host_band_gap_in_HSE06_eV": 10.52, "stable_charges": [0, -1], "further_charges_may_be_stable": true, "transition_levels": [{"charges": "0/-1", "above_valence_band_eV": 10.18, "below_conduction_band_eV": 0.34}], "formation_energy_with_fermi_level_at_valence_band_top_eV": {"0": 0.43, "-1": 10.6}, "formation_energy_with_fermi_level_in_mid_gap_eV": null, "growth_for_these_energies": {"favours_the_defect": "most", "chemical_potentials_from_elements_at_0_K_eV": {"Sc": -1.68, "Al": -0.09}, "in_equilibrium_with": ["solid ScAlF₆ from Alexandria"]}, "unpaired_electrons": {"0": 0, "-1": 1}}, "bader_charges": {"method": "Bader's partition of r²SCAN's density in our DFT code, on VASP's structures and spins, in units of e. They are usually much smaller than formal charges.", "by_the_cell's_charge": {"0": {"guest": 2.29, "atom_that_it_replaces": 2.66, "nearest_neighbours": [{"element": "F", "count": 6, "mean_charge": -0.82, "in_the_perfect_crystal": -0.89}]}, "−1": {"guest": 1.72, "atom_that_it_replaces": 2.66, "nearest_neighbours": [{"element": "F", "count": 6, "mean_charge": -0.87, "in_the_perfect_crystal": -0.89}]}}}, "second_code": {"method": "Our DFT code repeated the stable states in r²SCAN as single points on VASP's structures and spins, with its own PAW files and its own energies of the elements. It then searched each for a lower electronic state, with the spin free and the atoms held. The structures, the band edges, any change in a larger supercell and any hydrogen-like estimate are taken from the first calculation, so those aren't checked. For a localised carrier only the closed shell at its structure was repeated, since its energy is taken from that.", "levels_above_valence_band": {"(0/−1)": {"VASP_eV": 10.18, "dft_eV": 10.14, "difference_as_percent_of_the_gap": -0.3}}, "search_by_charge": {"0": "It found no state more than 0.05 eV lower.", "−1": "It found no state more than 0.05 eV lower."}}, "g0w0": {"method": "Our DFT code ran G₀W₀ from r²SCAN, without spin–orbit coupling, on the host's own cell, with a k-mesh of 3×3×3, and on the defect's closed shells, with the supercell's 64 sites and one k-point. A closed shell's quasiparticle gives the level with the atoms held, and our own code corrects that for the cell's size, taking its charge as a point. VASP's energy of the relaxation that follows is added where an electron leaves, and subtracted where one arrives. A level that takes several electrons at once is the mean of its steps. These levels weren't converged in the cell's size or checked against measurements, and a d or f level can depend strongly on the functional from which G₀W₀ starts.", "host's_gap_eV": 13.68, "levels": {"(0/−1)": {"r²SCAN's_level_as_percent_of_HSE06's_gap": 97, "G₀W₀'s_level_above_its_valence_band_eV": 12.11, "as_percent_of_its_gap": 89, "steps": [{"from_charge": 0, "to_charge": -1, "G₀W₀'s_level_with_the_atoms_held_eV": 13.25, "r²SCAN's_relaxation_energy_eV": 0.9, "change_in_a_larger_supercell_eV": -0.24}]}}}}, "HSE06": {"method": {"name": "HSE06 supercell at one k-point, with the atoms relaxed from where r²SCAN left them after a search in PBEsol, and also from where the other hybrid did, and corrected for its size, with r²SCAN's changes of energy in a larger supercell of 152 atoms", "program": "Our DFT code, after the semilocal runs in VASP 6.6.1, with our own scripts for the search, the relaxations and the size correction", "known_error": "As it's run here, against 18 measured levels of s and p elements on a site (13 in Si or Ge), this method was 0.08 eV off on average, or 9% of the gap (36% at worst), and mostly too high, where guessing mid-gap is 32% off. That passed our mark. The tests of the method as it's run here weren't blind: the calculation, and our rules for which values count, were refined after results on those cases had been seen, though nothing was fitted to them."}, "values": {"stable_charges": null, "transition_levels": null}}, "DD-RSH-CAM": {"method": {"name": "DD-RSH-CAM supercell at one k-point, with the atoms relaxed from where r²SCAN left them after a search in PBEsol, and corrected for its size, with r²SCAN's changes of energy in a larger supercell of 152 atoms", "program": "Our DFT code, after the semilocal runs in VASP 6.6.1, with our own scripts for the search, the relaxations and the size correction", "known_error": "As it's run here, against 16 measured levels of s and p elements on a site (13 in Si or Ge), this method was 0.10 eV off on average, or 10% of the gap (42% at worst), and mostly too high, where guessing mid-gap is 31% off. That passed our mark. It gave no value for 2 more. The tests of the method as it's run here weren't blind: the calculation, and our rules for which values count, were refined after results on those cases had been seen, though nothing was fitted to them."}, "values": {"host_band_gap_eV": 15.53, "stable_charges": null, "transition_levels": [{"charges": "+1/0", "above_valence_band_eV": null, "below_conduction_band_eV": null}, {"charges": "0/-1", "above_valence_band_eV": 13.44, "below_conduction_band_eV": 2.09}]}}}, "agreement": "This defect has no settled list of stable charges in HSE06 or DD-RSH-CAM, so the functionals aren't compared on those, or on whether it has donor or acceptor levels. The one level that can be compared is (0/−1): r²SCAN and DD-RSH-CAM put it 97% and 87% of the way up their gaps, and differ by 10% of the gap. Levels that aren't settled in HSE06 and DD-RSH-CAM are left out of this comparison, and may differ more. These results aren't independent: the hybrids start from r²SCAN's structures and spins, or from each other's, and try no other charge, and r²SCAN takes HSE06's band edges.", "explaining_quantities": {"about": "These are for the first supercell, and the charges that came out stable, except those whose energy is only an estimate. Each functional relaxes from the last one's structure, and stops once it's predicted to gain under 8 meV more (16 in r²SCAN, after its first step), so distances may be a few hundredths of an Å off its own minimum, or still the last one's. One k-point can split bonds that should be equal, by as much as 6% for a soft centre in a narrow gap, and so a splitting of that size doesn't show a real distortion. A guest's move off its site may be false too. Orbitals are Kohn–Sham ones at the supercell's one k-point, which misses the band edges, and count from that functional's own valence-band top with no correction for the cell's charge, so they aren't transition levels. The nearest atoms needn't all be bonded.", "host_band_edges_on_r²SCAN's_structure_with_the_mean_potentials_aligned": {"r²SCAN": {"valence_band_top_eV": 0.0, "conduction_band_bottom_eV": 9.08}, "HSE06": {"valence_band_top_eV": -1.18, "conduction_band_bottom_eV": 9.34}}, "host_static_permittivity_in_r²SCAN_principal_values": [4.7, 4.7, 5.0], "r²SCAN": {"moments_and_shares": "within VASP's atomic spheres", "nearest_atoms_of_the_replaced_atom_Å": {"F": [1.8, 1.8, 1.8, 1.8, 1.8, 1.8]}, "by_charge": {"+1": {"is_settled": false, "nearest_atoms_Å": {"F": [1.89, 1.96, 1.96, 1.96, 1.97, 2.35]}, "guest_off_its_site_Å": 0.29, "largest_move_of_a_host_atom_Å": 0.45, "percent_of_the_trapped_carrier_on_the_guest": 0}, "0": {"nearest_atoms_Å": {"F": [1.99, 1.99, 1.99, 1.99, 1.99, 1.99]}, "guest_off_its_site_Å": 0.0, "largest_move_of_a_host_atom_Å": 0.22, "the_cell's_moment_μB": 0, "highest_filled_orbital": {"eV": 0.04, "percent_on_the_guest": 0}, "lowest_empty_orbital": {"eV": 7.8, "percent_on_the_guest": 93}}, "-1": {"nearest_atoms_Å": {"F": [2.07, 2.07, 2.08, 2.09, 2.11, 2.11]}, "guest_off_its_site_Å": 0.0, "largest_move_of_a_host_atom_Å": 0.4, "the_cell's_moment_μB": 1, "moment_on_the_guest_μB": 0.8, "highest_filled_orbital": {"eV": 9.6, "percent_on_the_guest": 93}, "lowest_empty_orbital": {"eV": 9.92, "percent_on_the_guest": 1}}}}, "HSE06": {"moments_and_shares": "Hirshfeld's and Voronoi's, in our DFT code", "nearest_atoms_of_the_replaced_atom_Å": {"F": [1.8, 1.8, 1.8, 1.8, 1.8, 1.8]}, "by_charge": {"0": {"is_settled": false, "nearest_atoms_Å": {"F": [1.97, 1.97, 1.97, 1.97, 1.97, 1.97]}, "guest_off_its_site_Å": 0.0, "largest_move_of_a_host_atom_Å": 0.2, "the_cell's_moment_μB": 0, "highest_filled_orbital": {"eV": 0.03, "percent_on_the_guest": 0}, "lowest_empty_orbital": {"eV": 9.87, "percent_on_the_guest": 79}}, "-1": {"is_settled": false, "nearest_atoms_Å": {"F": [2.06, 2.06, 2.08, 2.08, 2.1, 2.1]}, "guest_off_its_site_Å": 0.0, "largest_move_of_a_host_atom_Å": 0.37, "the_cell's_moment_μB": 1, "moment_on_the_guest_μB": 0.83, "highest_filled_orbital": {"eV": 10.05, "percent_on_the_guest": 79}, "lowest_empty_orbital": {"eV": 11.37, "percent_on_the_guest": 1}}}}, "DD-RSH-CAM": {"moments_and_shares": "Hirshfeld's and Voronoi's, in our DFT code", "nearest_atoms_of_the_replaced_atom_Å": {"F": [1.77, 1.77, 1.77, 1.77, 1.77, 1.77]}, "by_charge": {"+1": {"is_settled": false, "nearest_atoms_Å": {"F": [1.87, 1.94, 1.94, 1.95, 1.95, 2.3]}, "guest_off_its_site_Å": 0.27, "largest_move_of_a_host_atom_Å": 0.68, "the_cell's_moment_μB": 1, "moment_on_the_guest_μB": 0.0, "highest_filled_orbital": {"eV": 0.04, "percent_on_the_guest": 0}, "lowest_empty_orbital": {"eV": 8.12, "percent_on_the_guest": 1}}, "0": {"is_settled": false, "nearest_atoms_Å": {"F": [1.95, 1.95, 1.96, 1.96, 1.96, 1.96]}, "guest_off_its_site_Å": 0.0, "largest_move_of_a_host_atom_Å": 0.23, "the_cell's_moment_μB": 0, "highest_filled_orbital": {"eV": 0.01, "percent_on_the_guest": 0}, "lowest_empty_orbital": {"eV": 15.56, "percent_on_the_guest": 76}}, "-1": {"is_settled": false, "nearest_atoms_Å": {"F": [2.05, 2.05, 2.06, 2.06, 2.07, 2.08]}, "guest_off_its_site_Å": 0.0, "largest_move_of_a_host_atom_Å": 0.41, "the_cell's_moment_μB": 1, "moment_on_the_guest_μB": 0.84, "highest_filled_orbital": {"eV": 11.04, "percent_on_the_guest": 81}, "lowest_empty_orbital": {"eV": 16.38, "percent_on_the_guest": 1}}}}}, "structure": {"host": {"relaxed_in": "r²SCAN", "relaxed_by": "our DFT code", "cell": {"a": 4.884, "c": 12.484}, "sites": [["Al", "6b", 0, 0, 0], ["F", "18e", 0.4135, 0, 0.25]], "starting_structure": "a measured one from the Crystallography Open Database"}, "defect_in_r²SCAN": {"supercell_vectors_Å": [[-4.884, -8.459, 0.0], [-9.768, 0.0, 0.0], [-4.884, -2.82, -8.323]], "the_16_nearest_atoms_from_the_guest_by_charge_Å": {"+1, not settled": [["F", 0.68, 1.43, 1.03], ["F", 0.92, -1.47, 0.9], ["F", -1.66, -0.46, 0.95], ["F", -1.12, 0.96, -1.3], ["F", 1.45, 0.05, -1.33], ["F", -0.9, -1.72, -1.31], ["F", -1.44, 2.91, 0.8], ["Al", -0.07, 2.75, 1.99], ["F", 1.93, 2.6, -1.18], ["F", -1.08, 1.54, 2.89], ["F", 3.32, -0.56, 0.83], ["F", 1.91, -0.18, 2.89], ["Al", 2.4, -1.66, 1.94], ["Al", 2.4, 1.24, -2.3], ["Al", -2.59, -1.62, 1.94], ["Al", -2.58, 1.22, -2.3]], "0": [["F", -1.62, -0.25, 1.14], ["F", -1.03, 1.27, -1.14], ["F", 0.59, 1.52, 1.14], ["F", 1.62, 0.26, -1.14], ["F", 1.03, -1.27, 1.14], ["F", -0.59, -1.53, -1.14], ["Al", -2.49, -1.43, 2.12], ["Al", 2.49, 1.43, -2.12], ["Al", 0.01, 2.88, 2.12], ["Al", -0.01, -2.88, -2.12], ["Al", -2.49, 1.44, -2.12], ["Al", 2.49, -1.44, 2.12], ["F", 2.01, 2.79, -1.01], ["F", -2.01, -2.79, 1.01], ["F", 1.41, -3.14, -1.01], ["F", -1.41, 3.14, 1.01]], "-1": [["F", 0.66, 1.53, 1.23], ["F", -0.66, -1.54, -1.23], ["F", 1.07, -1.35, 1.17], ["F", -1.08, 1.35, -1.17], ["F", 1.74, 0.14, -1.18], ["F", -1.75, -0.14, 1.17], ["Al", 2.48, 1.39, -2.1], ["Al", -2.48, -1.4, 2.09], ["Al", 0.02, 2.86, 2.11], ["Al", -0.02, -2.86, -2.12], ["Al", 2.49, -1.45, 2.12], ["Al", -2.49, 1.45, -2.12], ["F", 2.02, 2.78, -1.01], ["F", -1.41, 3.13, 1.01], ["F", -2.02, -2.78, 1.0], ["F", 1.41, -3.13, -1.02]]}}}, "notes": {"on all the methods": ["Charges from +2 to −1 were calculated, in a supercell of 64 atoms whose images lie 9.8 Å apart. There, at one mean-value k-point, away from Γ, VASP relaxed 34 defect structures with PBEsol, and then, with r²SCAN, the best at each charge that the defect held. A relaxation stops, often at its first step in the second functional, once it is predicted to gain under 4 meV more in the first or 8 meV in the second (16 after its first step), and that gain is counted. One that runs out of steps may have up to 50 meV left. The size correction (after Kumagai and Oba) uses a static permittivity of 4.7 to 5.0 by axis. Of the structures in PBEsol, 8 began from random distortions, at charges of 0 and −1. Where PBEsol left other forms near the best there, the lowest few were relaxed in r²SCAN too. That stage found no clearly lower state that is counted.", "An electron that might trap itself beside it wasn't sought.", "Every value leaves out spin–orbit coupling, which in r²SCAN hardly changes the host's gap.", "The host was relaxed with its symmetry kept. On a coarser k-mesh that both codes took, VASP's gap with the supercell's PAW files differs from our DFT code's in HSE06 by −0.041 eV (−0.4%), and in DD-RSH-CAM by −0.172 eV (−1.1%). The conduction-band bottom is set by our DFT code's gap, so depths below it from VASP's cells would change by as much against VASP's own.", "DD-RSH-CAM's share of exact exchange comes from the electronic permittivity in r²SCAN, and wasn't made self-consistent. Fitted to the screening in the random-phase approximation on r²SCAN's bands, its inverse range is 1.55 Å⁻¹.", "The search can still miss a lower structure. In 91 settled defects of a random sample, twelve further random starting structures at each charge that they held lowered the least energy at some Fermi level by over 0.1 eV in 11, in r²SCAN's first supercell. The median of those falls was 0.4 eV (17% of the gap), and the largest 1.9 eV. Counting unstable charges too, 27 of 424 states fell by over 0.1 eV. This record's values include no such further random structures.", "To scale any error here, 0.1 eV is 0.95% of this crystal's gap in HSE06. The tests and other runs of ours that the methods' notes cite mostly used earlier builds of the programs."], "on r²SCAN": ["Aligned by the mean electrostatic potential, HSE06's valence-band top lies 1.18 eV below r²SCAN's, and its conduction-band bottom 0.26 eV above r²SCAN's, whose gap is 9.08 eV with the supercell's settings. Unless it is said below, a deep level stays put while those edges move, so its depth changes by that edge's shift.", "With r²SCAN, VASP also relaxed the states that are stable or nearly so in a larger supercell, of 152 atoms whose images lie 12.5 Å apart, and corrected them likewise. That changed their energies by +0.10 eV at +1 with the hole trapped, −0.04 eV at 0 and −0.28 eV at −1. The results include those changes, while the structures and the relaxation that follows a capture are the first cell's. Any other charge takes the change of the nearest one that was repeated without a trapped carrier. Counting from the valence-band top, the first cell alone gave (+1/0) at 1.65 eV; (0/−1) at 10.41 eV. Not all of that is settled. A still larger cell might move (+1/0) and (0/−1) by up to as much again, either way.", "At a charge of 0, it has 6 F at 1.99 Å, where Al had 6 F at 1.80 Å. At a charge of −1, with one unpaired electron and 95% of the atoms' spin on one Sc, it has 6 F at 2.07 to 2.11 Å, where Al had 6 F at 1.80 Å. At a charge of +1 the defect has the localised hole. 88% of its orbital is on one F. The F's bond to Al, of 1.77 Å, lengthens by 0.25 Å, and its bond to Sc, of 1.99 Å, lengthens by 0.35 Å. The angle between those two bonds closes from 144° to 132°.", "The following capture's numbers are only for information, and aren't settled, since the energy of one of its two charges isn't. At a charge of +1 the defect can capture an electron from the conduction-band bottom, which frees 9.00 eV. The atoms then move, by 3.0 amu^½ Å in mass-weighted distance, and give 2.30 eV to phonons, so the emission peaks at 6.70 eV. Of that relaxation, 0.66 eV is the correction for the cell's size, mostly for the ions' polarisation beyond it. The motion and its forces are only those within the cell. By the forces that set off that motion, the phonons' mean energy is 53 meV, and so the Huang–Rhys factor is 43. That makes the band 0.83 eV wide at half its height in the cold, and 0.94 eV at 300 K. The two states' parabolas cross 4.9 eV up, which is the classical barrier to capture without light. Any error in HSE06's gap passes into these energies.", "At a charge of +2 at least one starting structure didn't settle, or moved atoms too far out for this cell, and is left out. Where Sc has a partly filled d or f shell, its levels are less sure, since r²SCAN misplaces such a shell. The search stops at a charge of −1, though the defect may have room for more electrons. So a level may be missing, and the formation energy too high where the Fermi level is high. Runs beyond it were made, but some didn't settle or moved atoms too far out for this cell.", "A hole traps itself beside it by 1.51 eV, and in the perfect crystal by 1.62 eV, so the defect hardly binds it, and the energy and levels at a charge of +1 aren't counted.", "These numbers aren't settled, and are only for information. With the Fermi level at the valence-band top, the formation energy came out at −1.09 eV at a charge of +1. A localised carrier's energy is from an orbital of the distorted cell without it, and moves with its band edge from r²SCAN to HSE06. Counted from the valence-band top, the runs put the level (+1/0) at 1.51 eV. In mid-gap the formation energy came out at 0.43 eV.", "F₂ is taken as no richer than at 1000 K and 1 bar, and all else is at 0 K.", "HSE06 often makes so wide a gap too narrow, by a few tenths of an eV or, in the widest, by over 2 eV, so levels may lie further from one edge or both than is given, and one just inside the true gap may be missed. The edges' error also passes into the formation energies of charged states, and of those with a shallow or localised carrier.", "The chemical potentials rest on energies at 0 K in r²SCAN, by our DFT code, of the elements, the host and any competing phases, each relaxed within its symmetry and searched for lower magnetic states in small cells. Those phases were picked from lists of known and predicted crystals by earlier calculations and learned potentials' estimates, so one may have been missed. Unmeasured cells that seem to be only the host with a little of the guest weren't counted.", "The formation energy depends only on the difference between the two chemical potentials, and other pairs may give the same.", "The potentials depend on a compound of which our lists have no measured structure. If it isn't really so stable, the defect would usually cost less.", "Only the nearest neighbours are listed, so longer bonds may be left out."], "on HSE06": ["Our DFT code then relaxed the perfect cell and four of the defect's structures in HSE06, on the same lattice. The perfect cell's atoms moved by up to 0.01 Å, which gained 0.02 eV, and the defect's structures were given the same moves beforehand. The valence-band top and the gap of 10.54 eV are HSE06's by our DFT code for the crystal's own cell, whose atoms were relaxed likewise, but on a k-mesh and with its symmetry kept. That widened the gap by 0.03 eV.", "At each structure's end our DFT code searched for a lower electronic state, with the net spin free. The atoms were held in that search, so it can miss a state that is lower only once they have moved. For the states that count it found none more than 0.03 eV lower.", "At a charge of +1 the defect was also relaxed from the structure and spin that it has in DD-RSH-CAM, which gave no clearly lower state that it holds tightly.", "With r²SCAN, VASP also relaxed the states that are stable or nearly so in a larger supercell, of 152 atoms whose images lie 12.5 Å apart, and corrected them likewise. That changed their energies by +0.10 eV at +1, −0.04 eV at 0 and −0.28 eV at −1. HSE06 wasn't run in that cell, and its energies at those charges are given the same changes. A still larger cell might move a level by up to as much again, either way. Any other charge takes the change of the nearest one that was repeated without a trapped carrier. Where its own hole is spread and not trapped, that state takes the change of the one without it.", "Its levels in HSE06 aren't settled, since the study in r²SCAN, with self-interaction taken out, traps a hole on it, and the hybrid binds it less than that study does, and by under 0.6 eV if at all, starting from a structure from that study.", "Counting from the valence-band top, the study from r²SCAN's energies, in HSE06's gap of 10.52 eV on r²SCAN's structure, has (+1/0) at 1.51 eV; (0/−1) at 10.17 eV. That study's energy at a charge of +1 isn't plain r²SCAN's, whose self-interaction tends to spread a carrier. The trapped hole's energy is taken from its orbital, as calculated in the same structure without that carrier. Not all of that study's levels are settled.", "These further numbers aren't settled. By HSE06's own states, at +1, 0 and −1, (+1/0) lies 0.13 eV inside the valence band, and (0/−1) lies 0.50 eV below the conduction-band bottom."], "on DD-RSH-CAM": ["Our DFT code then relaxed the perfect cell and three of the defect's structures in DD-RSH-CAM, on the same lattice. The perfect cell's atoms moved by up to 0.14 Å, which gained 0.98 eV, and the defect's structures were given the same moves beforehand. The valence-band top and the gap of 15.53 eV are DD-RSH-CAM's by our DFT code for the crystal's own cell, whose atoms were relaxed likewise, but on a k-mesh and with its symmetry kept. That widened the gap by 0.12 eV. DD-RSH-CAM's share of exact exchange falls from 100% at short range to 51% at long range, which is the inverse of the crystal's electronic permittivity, and is half way between at 0.3 Å.", "The study in r²SCAN has these doubts. A hole traps itself beside it by 1.51 eV, and in the perfect crystal by 1.62 eV, so the defect hardly binds it, and the energy and levels at a charge of +1 aren't counted. The hybrid started only from its structures, so a level beside a charge of +1 isn't settled here either.", "At each structure's end our DFT code searched for a lower electronic state, with the net spin free. The atoms were held in that search, so it can miss a state that is lower only once they have moved. For the states that count it found none more than 0.03 eV lower.", "With r²SCAN, VASP also relaxed the states that are stable or nearly so in a larger supercell, of 152 atoms whose images lie 12.5 Å apart, and corrected them likewise. That changed their energies by +0.10 eV at +1, −0.04 eV at 0 and −0.28 eV at −1. DD-RSH-CAM wasn't run in that cell, and its energies at those charges are given the same changes. A still larger cell might move a level by up to as much again, either way. Any other charge takes the change of the nearest one that was repeated without a trapped carrier. Where its own hole is spread and not trapped, that state takes the change of the one without it.", "As the Fermi level rises through the gap, the defect's charge seems to go from +1 to 0, then −1. (+1/0) isn't settled, and came out 2.89 eV above the valence-band top and 12.64 eV below the conduction-band bottom. (0/−1) lies 13.44 eV above the valence-band top and 2.09 eV below the conduction-band bottom.", "Counting from the valence-band top, the study from r²SCAN's energies, in HSE06's gap of 10.5 eV, has (+1/0) at 1.51 eV; (0/−1) at 10.17 eV. That puts (+1/0) 9.00 eV and (0/−1) 0.34 eV below HSE06's conduction-band bottom. That study's energy at a charge of +1 isn't plain r²SCAN's, whose self-interaction tends to spread a carrier. The trapped hole's energy is taken from its orbital, as calculated in the same structure without that carrier. Not all of that study's levels are settled.", "At a charge of 0, it has 6 F at 1.96 Å, where Al had 6 F at 1.77 Å. At a charge of +1, with one unpaired electron and 95% of the atoms' spin on one F, it has 5 F at 1.87 to 1.95 Å, where Al had 6 F at 1.77 Å (of which 1 F is now 2.30 Å away), and lies 0.3 Å off the site. At a charge of −1, with one unpaired electron and 85% of the atoms' spin on one Sc, it has 6 F at 2.05 to 2.08 Å, where Al had 6 F at 1.77 Å.", "The defect's own relaxation in DD-RSH-CAM gained 0.19 eV at +1, 0.04 eV at 0 and 0.12 eV at −1. With self-interaction taken out, the study in r²SCAN traps a hole 1.51 eV from the valence-band top, at a charge of +1. Methods can differ by half an eV or more on such a carrier, even on one structure.", "The following capture's numbers are only for information, and aren't settled, since its level isn't. At a charge of +1 the defect can capture an electron from the conduction-band bottom, which frees 12.64 eV. The atoms then move, by 3.9 amu^½ Å in mass-weighted distance, and give 3.12 eV to phonons, so the emission peaks at 9.52 eV. Of that relaxation, 0.68 eV is the correction for the cell's size, mostly for the ions' polarisation beyond it. The motion and its forces are only those within the cell. By the forces that set off that motion, the phonons' mean energy is 49 meV, and so the Huang–Rhys factor is 64. That makes the band 0.92 eV wide at half its height in the cold, and 1.07 eV at 300 K. The two states' parabolas cross 7.3 eV up, which is the classical barrier to capture without light. Any error in DD-RSH-CAM's gap passes into these energies.", "At a charge of +2 at least one starting structure didn't settle, or moved atoms too far out for this cell, and is left out. Where Sc has a partly filled d or f shell, its levels are less sure, since its starting structures and spins come from semilocal functionals, and a hybrid too can misplace such a shell. The search stops at a charge of −1, though the defect may have room for more electrons. So a level may be missing where the Fermi level is high. Runs beyond it were made, but some didn't settle or moved atoms too far out for this cell.", "In our tests on seven alkali halides, DD-RSH-CAM's gap was within 0.45 eV of the measured one in five, and 0.8 and 1.3 eV too wide in the two fluorides. So this gap may be too wide, and levels may lie nearer one edge or both than is given.", "The search can miss holes that are trapped on separate anions, and the hybrid was given a further start for them only where its notes say so, on one choice of atoms. So a state with several holes may lie lower than any here, by some tenths of an eV or more, which would move or add levels on the valence band's side.", "Only the nearest neighbours are listed, so longer bonds may be left out."]}, "run_times": ["HSE06 single point, with a search for lower states, in our DFT code (64 atoms): 109 s on 8 vCPUs (AMD EPYC).", "HSE06 relaxation, with a search for lower states, in our DFT code, 6 runs (64 atoms): 71 to 2,910 s each on 8 vCPUs (AMD EPYC, Intel Xeon).", "HSE06 band edges of the host in our DFT code (8 atoms): 6 s on 16 vCPUs (AMD EPYC).", "HSE06 relaxation of the host's own cell in our DFT code (8 atoms): 19 s on 8 vCPUs (AMD EPYC).", "HSE06 band edges of the host in our DFT code (8 atoms): 10 s on 8 vCPUs (AMD EPYC).", "DD-RSH-CAM single point, with a search for lower states, in our DFT code, 2 runs (64 atoms): 107 to 190 s each on 8 vCPUs (AMD EPYC).", "DD-RSH-CAM relaxation, with a search for lower states, in our DFT code, 4 runs (64 atoms): 182 to 2,828 s each on 8 vCPUs (AMD EPYC, Intel Xeon).", "DD-RSH-CAM band edges of the host in our DFT code (8 atoms): 11 s on 16 vCPUs (AMD EPYC).", "DD-RSH-CAM relaxation of the host's own cell in our DFT code (8 atoms): 32 s on 8 vCPUs (AMD EPYC).", "DD-RSH-CAM band edges of the host in our DFT code (8 atoms): 18 s on 8 vCPUs (AMD EPYC).", "r²SCAN single point, with a search for lower states, in our DFT code, 4 runs (64 atoms): 21 to 165 s each on 8 vCPUs (AMD EPYC, Intel Xeon).", "r²SCAN single point of a reference in our DFT code, 2 runs (1 to 2 atoms): 3 to 15 s each on 8 vCPUs (AMD EPYC).", "G₀W₀ of the host in our DFT code (8 atoms): 5 s on 16 vCPUs (AMD EPYC).", "G₀W₀ of a doped supercell in our DFT code (64 atoms): 31 s on 16 vCPUs (Intel Xeon)."]}